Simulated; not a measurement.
{"material": "amorphous Hf₇₃Ti₂₇ oxide", "family": "amorphous high-κ oxides", "design": {"base": "Hf", "second": "Ti", "second_percent": 27, "third": null, "third_percent": 0, "fourth": null, "fourth_percent": 0, "nitrogen": 0}, "nominal_atomic_percent": {"Hf": 24.33, "O": 66.67, "Ti": 9.0}, "method": "The learned potential PET-MAD-S 1.6 cooled 6 melts of about 100 atoms (starting temperature 4300 to 4500 K) at 94 to 99 K/ps, with its pressure corrected to DFT's, to 45% of their starting temperature, and then to 300 K in a few ps. r²SCAN+rVV10 then relaxed each glass's atoms and volume at 0 K. Springs kept the hot anions from pairing. So fast a quench leaves more disorder than a real glass has, and the composition may really crystallise or unmix. VASP then calculated the cells in r²SCAN+rVV10 at one k-point, without spin. A cell counts as relaxed if no force is over 0.15 eV/Å. A learned potential proposes how the ions follow a strain or a field, and directions in which it slides are pinned. That can leave one cell's modulus a fifth too high. The moduli are Voigt's averages, an upper bound. Neighbours are counted within 1.32 times the cation's usual distance to its three nearest anions, and their means are over the cations. The mean bond length averages each kind of bond's median. The formation energy is from the elements' crystals and molecules, whose runs had their own cutoff and k-meshes, with no correction. The electrons' responses are plain r²SCAN's. The spectrum is of independent electrons on a finer mesh, with the empty bands raised by HSE06's shift. Tauc's line is fitted where α is 30,000 to 200,000 per cm, and no gap is given where it ends well below the cells' lowest transitions. The index is at 633 nm, from ε∞ in a finite field, with that spectrum's dispersion.", "check_against_measurements": {"summary": "Against measurements on dense films and bulk glasses of oxides and oxynitrides, this method's mean error, and its root-mean-square error in a change, were: density 1% low and 5% (45 cases); Young's modulus 18% low and 21% (29 cases); index 1% high and 3% (34 cases); dielectric constant κ 3% low and 37% (76 cases); Tauc gap 13% low and 23% (31 cases, and 1 with no value). Over amorphous materials of all sorts, they were 1% high and 2% for 50 bond lengths, and 1% high and 13% for 53 coordination numbers. No formation energy or thermal conductivity was compared.", "properties": {"density": {"bar": "met", "least_change_taken_as_resolved": "12%"}, "Young's modulus": {"bar": "missed, with an error in a change of 21% (23% among films), against a bar of 11% and 64% for predicting no change", "least_change_taken_as_resolved": "26%"}, "refractive index": {"bar": "missed, with an error in a change of 4.1% among films, against a bar of 3.5% and 19% for predicting no change", "least_change_taken_as_resolved": "7%"}, "dielectric constant κ": {"bar": "missed, with an error in a change of 37% (45% among films), against a bar of 15% and 90% for predicting no change", "least_change_taken_as_resolved": "57%"}, "Tauc gap": {"bar": "missed, with an error in a change of 23%, against a bar of 9% and 39% for predicting no change", "least_change_taken_as_resolved": "26%"}, "mean bond length": {"bar": "missed, with an error in a change of 2.7% among films, against a bar of 2% and 22% for predicting no change", "least_change_taken_as_resolved": "4%"}, "mean coordination number": {"bar": "missed, with an error in a change of 13% (15% among films), against a bar of 10% and 69% for predicting no change", "least_change_taken_as_resolved": "17%"}}}, "density_g_per_cm3": {"mean": 8.174, "standard_error": 0.073, "cells": 6}, "youngs_modulus_gpa": {"mean": 147.152, "standard_error": 5.488, "cells": 6}, "refractive_index": {"mean": 2.176, "standard_error": 0.016, "cells": 4}, "static_dielectric_constant": {"mean": 21.197, "standard_error": 1.356, "cells": 4}, "tauc_gap_ev": {"mean": 4.277, "standard_error": 0.114, "cells": 4}, "mean_coordination": {"mean": 6.332, "standard_error": 0.049, "cells": 6}, "mean_bond_length_angstrom": {"mean": 2.07, "standard_error": 0.004, "cells": 6}, "formation_energy_ev_per_atom": {"mean": -3.617, "standard_error": 0.005, "cells": 6}, "reuss_lower_bound_on_youngs_modulus_gpa": 129.448, "neighbours": {"Hf": {"O": {"number": 6.621, "median_distance_angstrom": 2.112}}, "O": {"Hf": {"number": 2.412, "median_distance_angstrom": 2.112}, "Ti": {"number": 0.754, "median_distance_angstrom": 1.937}}, "Ti": {"O": {"number": 5.556, "median_distance_angstrom": 1.937}}}, "spectrum": {"note": "Near and below the gap it includes the defect states that so fast a quench leaves.", "photon_energy_ev": [3.3, 3.8, 4.3, 4.8, 5.3, 5.8, 6.3, 6.8, 7.3], "epsilon_2": [0.0, 0.0, 0.027, 0.412, 1.332, 2.337, 2.859, 3.477, 4.346]}, "notes_on_the_results": {"remarks": ["HSE06's highest filled and lowest empty levels at Γ, which may be a defect's, lie 4.05, 4.39, 4.05, 4.43 eV apart in the cells. It puts the six levels on each side of the gap 1.22 eV further apart, on average, than r²SCAN does.", "Tauc's line is fitted to the cells' mean r²SCAN spectrum of independent electrons, raised by that much, where α is 30,000 to 200,000 cm⁻¹. α first reaches 10,000 cm⁻¹ at 4.55 eV and 100,000 cm⁻¹ at 5.20 eV.", "The cells' own indices are 2.205, 2.146, 2.152, 2.202, and those cells' mean density is 8.132 g/cm³."]}, "run_times": ["melt and quench on the learned potential PET-MAD-S 1.6 (with VASP's single points, to correct its pressure), 6 runs (99 to 102 atoms): 3,686 to 6,830 s each on 4 vCPUs (AMD EPYC, Intel Xeon).", "r²SCAN+rVV10 relaxation in VASP, 6 runs (99 to 102 atoms): 587 to 1,866 s each on 16 vCPUs (AMD EPYC, Intel Xeon).", "r²SCAN response to a field in VASP, 4 runs (99 to 102 atoms): 897 to 2,045 s each on 16 vCPUs (AMD EPYC, Intel Xeon).", "r²SCAN+rVV10 force constants in VASP, 4 runs (99 to 102 atoms): 609 to 1,756 s each on 16 vCPUs (AMD EPYC, Intel Xeon).", "r²SCAN+rVV10 elastic constants in VASP, 6 runs (99 to 102 atoms): 1,024 to 3,568 s each on 16 vCPUs (AMD EPYC, Intel Xeon).", "HSE06 levels in VASP, 4 runs (99 to 102 atoms): 161 to 461 s each on 16 vCPUs (AMD EPYC, Intel Xeon).", "r²SCAN optical spectrum in VASP, 4 runs (99 to 102 atoms): 556 to 1,023 s each on 16 vCPUs (AMD EPYC, Intel Xeon)."]}